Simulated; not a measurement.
{"formula": "LiTaO2", "space_group": "P6_3/mmc", "property": "Seebeck coefficient against doping and temperature", "of": {"carriers": "holes"}, "method": {"name": "Boltzmann equation at a constant relaxation time, on r²SCAN's bands with spin–orbit coupling", "program": "The DFT code and BoltzTraP2 26.3.1", "known_error": "In our only tests with gaps over 1 eV in r²SCAN, on three oxides and TiCoSb, whose gaps reach 2.2 eV, it fell short of all 14 measured coefficients, typically by a third. Our checks add no k-points between the lines that a note describes, so a value can occasionally be off by several times what they show, above all where many bands cross near an edge, as in a supercell."}, "notes": ["Each mass is that of one parabolic band with as many holes and the same conductivity or Seebeck coefficient.", "The values without an axis are for grains of all orientations side by side.", "While one sign of carrier conducts, the coefficient depends on how the relaxation time changes with energy, and not on its length. The second set of values has scattering in proportion to the density of states, which in doped crystals missed measurements by more, nearly always falling short, and sometimes had the wrong sign.", "Doping only moves the Fermi level in the static crystal's bands, which is crude at 10²¹ per cm³. Phonon drag and polarons are left out, and whether the crystal can be so doped or so heated isn't calculated.", "The remaining notes are on the crystal's structure and ground state.", "The gap in r²SCAN is typically 20 to 30% too narrow, by our tests.", "With spin–orbit coupling a gap in r²SCAN is usually too narrow, so it needn't be nearer the real one than the gap without."], "caution": "Some of these results are doubtful; see the notes after them.", "values": {"net_doping_per_cm3": [1e+18, 1e+19, 1e+20, 1e+21], "seebeck_coefficient_microvolt_per_K": {"300 K": [457, 262, 99, 34], "600 K": [550, 353, 171, 72], "900 K": [614, 417, 229, 110]}, "seebeck_coefficient_with_scattering_by_density_of_states_microvolt_per_K": {"300 K": [409, 217, 63, -12], "600 K": [495, 298, 118, -4], "900 K": [546, 348, 159, 14]}, "seebeck_coefficient_by_axis_microvolt_per_K": {"a": {"300 K": [457, 262, 99, 37], "600 K": [551, 354, 172, 78], "900 K": [618, 420, 233, 118]}, "c": {"300 K": [456, 262, null, null], "600 K": [null, null, null, null], "900 K": [null, null, null, null]}}, "conductivity_over_relaxation_time_1e18_per_ohm_m_s": {"300 K": [0.039, 0.39, 3.7, 27], "600 K": [0.036, 0.36, 3.5, 26], "900 K": [0.033, 0.33, 3.2, 25]}, "conductivity_over_relaxation_time_by_axis_1e18_per_ohm_m_s": {"a": {"300 K": [0.049, 0.49, 4.6, 35], "600 K": [0.046, 0.46, 4.4, 34], "900 K": [0.042, 0.42, 4.1, 33]}, "c": {"300 K": [0.019, 0.19, 1.8, null], "600 K": [null, null, null, null], "900 K": [null, null, null, null]}}, "undoped_seebeck_coefficient_microvolt_per_K": {"900 K": 573}, "undoped_seebeck_coefficient_with_scattering_by_density_of_states_microvolt_per_K": {"900 K": 1017}, "undoped_seebeck_coefficient_by_axis_microvolt_per_K": {"a": {"900 K": 517}, "c": {"900 K": null}}, "undoped_conductivity_over_relaxation_time_1e18_per_ohm_m_s": {"900 K": 5.4e-05}, "undoped_conductivity_over_relaxation_time_by_axis_1e18_per_ohm_m_s": {"a": {"900 K": 7e-05}, "c": {"900 K": null}}, "undoped_carriers_of_each_sign_per_cm3": {"900 K": 1200000000000000.0}, "fermi_level_below_the_valence_band_top_eV": {"300 K": [-0.07, -0.01, 0.09, 0.38], "600 K": [-0.2, -0.08, 0.07, 0.36], "900 K": [-0.36, -0.18, 0.02, 0.33]}, "conductivity_mass_in_electron_masses": {"300 K": [0.72, 0.72, 0.76, 1.1], "600 K": [0.77, 0.78, 0.81, 1.1], "900 K": [0.85, 0.85, 0.88, 1.1]}, "seebeck_mass_in_electron_masses": {"300 K": [0.75, 0.75, 0.77, 1.1], "600 K": [0.78, 0.78, 0.8, 1.2], "900 K": [0.85, 0.85, 0.89, 1.3]}, "highest_power_factor_over_relaxation_time_1e10_W_per_m_K2_s": {"300 K": 3.8, "600 K": 14, "900 K": 30}, "doping_at_that_power_factor_per_cm3": {"300 K": 5e+19, "600 K": 1e+21, "900 K": 1e+21}, "seebeck_coefficient_at_that_power_factor_microvolt_per_K": {"300 K": 136, "600 K": 72, "900 K": 110}, "with_a_coefficient_of_at_least_100_microvolt_per_K": {"highest_power_factor_over_relaxation_time_1e10_W_per_m_K2_s": {"600 K": 11}, "doping_at_that_power_factor_per_cm3": {"600 K": 2e+20}, "seebeck_coefficient_at_that_power_factor_microvolt_per_K": {"600 K": 124}}, "gap_of_these_bands_eV": 1.91}, "structure": {"cell": {"a": 2.891, "c": 10.48}, "sites": [["Li", "2a", 0, 0, 0], ["Ta", "2c", "1/3", "2/3", 0.25], ["O", "4f", "1/3", "2/3", 0.6227]], "relaxed_in": "r²SCAN", "starting_structure": "a calculated one from the Alexandria database"}, "ground_state": {"method": "r²SCAN", "program": "dft", "energy_above_hull_meV_per_atom": 0, "magnetic_order": "none"}, "notes_on_the_results": {"notes": ["The bands have a gap of 1.91 eV, against a gap of 2.13 eV without spin–orbit coupling.", "Within 0.3 eV of their top, the valence bands have maxima at Γ (one valley).", "The sums count the calculated bands' states within 1.2 eV of the band edges, with BoltzTraP2's limit on the Fermi function's argument (fd._FD_XMAX) set to 60. For the second set, our script finds the mean squared velocity at each energy in bins of 0.005 meV, on up to eight randomly shifted k-meshes.", "BoltzTraP2 interpolated the bands from 165 k-points that symmetry leaves distinct, and misses further points near the edges by about 1 meV. The crystal's lattice planes lie up to 10.5 Å apart, so each k-point near a band edge was put on a line of 16 across the zone, at right angles to those planes. As a check, the sums were repeated with lines of half as many, and with a Fourier series that is smoother from one line to the next, each time with other random shifts. That changes the given tables of Seebeck coefficients and conductivities by 5% or less, with a coefficient's size taken as at least 86 μV/K and at most 500. Any that it changes by over 5%, or doesn't give, is null, as is an axis's coefficient wherever its conductivity is. So is any mass or power factor that rests on one, or itself changes by over 10%, or whose best doping isn't settled.", "The undoped values hang on the gap, and the coefficient above all on the assumption that electrons and holes have the same relaxation time. At 900 K they hold only for a perfect crystal, since a real one's defects can outnumber so few carriers. At 300 and 600 K so few carriers cross the gap that they aren't given.", "The highest power factor is sought among the dopings of 10¹⁷ to 10²¹ per cm³ that give the coefficient the carriers' own sign, and leave the Fermi level within 0.5 eV of the gap. At 600 and 900 K it is still rising at one of those limits. At 600 K its coefficient is under 100 μV/K in size, so the carriers' own conduction of heat would leave a poor thermoelectric."]}, "run_times": {"this_property": ["r²SCAN+SOC single point with band energies (8 atoms, 192 k-points, bands at 63 k-points): 8 s on 16 vCPUs (AMD EPYC).", "r²SCAN+SOC single point with band energies, 2 runs (8 atoms, 192 k-points): 13 s (bands at 34 k-points) and 58 s (bands at 94 k-points) on 4 vCPUs.", "BoltzTraP2, band interpolation and Boltzmann transport, 3 runs (8 atoms, 8 bands): from 16 s (105 irreducible k-points) to 34 s (165 irreducible k-points) on 4 vCPUs (AMD EPYC), summing to 72 s.", "BoltzTraP2, band interpolation and search for valleys (8 atoms, 8 bands, 77 irreducible k-points): 2 s on 4 vCPUs (Intel Xeon).", "Together these used 12 vCPU-minutes."]}}